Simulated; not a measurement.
{"formula": "MnMo2S4", "space_group": "C2/m", "property": "electric field gradients and quadrupole couplings", "method": {"name": "r²SCAN", "program": "dft", "known_error": "In our tests on 74 crystals, none a known magnet or with a U, 83 quadrupole couplings lay typically 10% from the measured ones, but small ones can be far off, and in four salts with nearly degenerate d orbitals Fe's Mössbauer splittings were mostly 1.6 to 3 times too large."}, "notes": ["The gradients are for atoms at rest. Vzz is the tensor's principal value of largest size. A coupling is the size of eQVzz/h, for the isotope's tabulated quadrupole moment Q (Stone, IAEA, INDC(NDS)-0833, 2021). A site's number counts its element's sites in the structure's order.", "The gradients are those of the magnetic state, whose order, uneven filling of the orbitals or slight distortion can give a site a gradient or an asymmetry that the structure's symmetry forbids. Where it makes a site's atoms differ, the largest is given. An NQR line leaves out the hyperfine field of that order, which would split it.", "The remaining notes are on the crystal's structure and ground state.", "r²SCAN can choose the wrong magnetic order, or give one to a crystal that really has none."], "caution": "Some of these results are doubtful; see the notes after them.", "values": {"sites": {"Mn": {"Vzz_1e21_V_per_m2": -2.4, "asymmetry": 0.19, "Vzz_axis": "at 54° to its shortest bond (to S)", "isotope": "55Mn", "quadrupole_coupling_size_MHz": 19.1, "highest_NQR_line_MHz": 5.7}, "Mo": {"Vzz_1e21_V_per_m2": 2.6, "asymmetry": 0.53, "isotope": "95Mo", "quadrupole_coupling_size_MHz": 1.38, "highest_NQR_line_MHz": 0.395}, "S1": {"Vzz_1e21_V_per_m2": 3.02, "asymmetry": 0.89, "isotope": "33S", "quadrupole_coupling_size_MHz": 5.07, "highest_NQR_line_MHz": 2.85}, "S2": {"Vzz_1e21_V_per_m2": 0.83, "asymmetry": 0.64, "isotope": "33S", "quadrupole_coupling_size_MHz": 1.38, "highest_NQR_line_MHz": 0.738}}}, "structure": {"cell": {"a": 13.276, "b": 3.305, "c": 5.936, "beta": 113.15}, "sites": [["Mn", "2a", 0, 0, 0], ["Mo", "4i", 0.2565, 0, 0.3135], ["S", "4i", 0.1127, 0, 0.4541], ["S", "4i", 0.3574, 0, 0.0163]], "relaxed_in": "r²SCAN", "starting_structure": "a guess, made by putting other elements into another crystal's structure, and relaxing or resizing it with learned potentials"}, "ground_state": {"method": "r²SCAN", "program": "dft", "energy_above_hull_meV_per_atom": 40, "magnetic_order": "antiferromagnetic"}, "notes_on_the_results": {"notes": ["By Löwdin's projections, Mn's d orbitals hold 5.41 electrons, and dxy + dx²−y² − (dxz + dyz)/2 − dz² is −0.07, with z along the axis of Vzz. These counts move charge from anions to cations, so they compare only between sites with like neighbours, and to about 0.03 electron. A positive imbalance makes Vzz more positive, but uneven p orbitals, which aren't counted, often outweigh it.", "Where the asymmetry is near 1, Vzz's sign and axis say little.", "The remaining notes are on the crystal's structure and ground state.", "In its magnetic order, a distortion strains the crystal by up to 0.3% and shifts atoms by up to 0.01 Å, which is averaged out in the structure that is given.", "Without a U, the gap in r²SCAN of a compound with moments on an open d shell can be several times too narrow."]}, "run_times": {"this_property": ["r²SCAN single point with electric field gradients (28 atoms, 144 k-points, spin-polarised): 1.7 min on 16 vCPUs (AMD EPYC).", "r²SCAN single point (28 atoms, 144 k-points, spin-polarised): 1.9 min on 16 vCPUs (AMD EPYC).", "Together these used 57 vCPU-minutes."]}}